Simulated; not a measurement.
{"formula": "Sr3Cu2Sc2O5S2", "space_group": "I4/mmm", "property": "the band gap in LAK, TASK, mTASK or HLE17, semilocal stand-ins for a hybrid", "method": {"name": "a meta-GGA made for gaps, starting from the crystal as relaxed in r²SCAN", "program": "VASP 6.6.1", "settings": {"functional": "mTASK"}, "run_in": "mTASK", "in_general": "Each meta-GGA is self-consistent on the ground state's structure and magnetic order, without spin–orbit coupling. In our tests against measured gaps, mean errors for s–p semiconductors and wide-gap insulators were: TASK +0.1 and −0.5 eV, mTASK +0.4 and +0.5, LAK −0.2 and −2.4, HLE17 −0.3 and −1.7, and r²SCAN −0.6 and −2.5. All were low for oxides with empty d shells, and TASK averaged −0.7 in oxides and fluorides. VASP gives the levels, and our own scripts find the band edges. Any check in GPAW calls Libxc through a wrapper of our own for LAK and HLE17, and makes some of its PAW files afresh."}, "values": {"band_gap_in_mTASK_in_eV": 3.29, "excess_of_the_least_direct_gap_over_the_band_gap_in_mTASK_in_eV": 0}, "structure": {"cell": {"a": 4.068, "c": 25.936}, "sites": [["Sr", "2a", 0, 0, 0], ["Sr", "4e", 0, 0, 0.1445], ["Cu", "4d", 0, 0.5, 0.25], ["Sc", "4e", 0, 0, 0.4237], ["O", "2b", 0, 0, 0.5], ["O", "8g", 0, 0.5, 0.0864], ["S", "4e", 0, 0, 0.3009]], "relaxed_in": "r²SCAN", "starting_structure": "a measured one from the Crystallography Open Database"}, "notes_on_the_results": {"notes": ["Band gap in mTASK, by VASP, on the structure that r²SCAN gave: 3.29 eV, direct, at the zone-boundary point k = (0, 0, 1). Here k is in the reciprocal axes of the conventional cell.", "Band gap in r²SCAN itself, by our DFT code in the ground state: 2.26 eV, direct, at Γ."]}, "run_times": {"this_calculation": ["VASP, mTASK ground state and band-edge search (14 atoms, 49 k-points): 7.2 min on 16 vCPUs (AMD EPYC)."]}}